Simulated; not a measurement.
{"formula": "LaZnPO", "space_group": "P4/nmm", "property": "point defect", "of": {"defect": "O vacancy"}, "method": {"name": "r²SCAN supercell at one k-point, searched from several starting structures in PBEsol, corrected for its size, and set against HSE06's band edges", "program": "VASP 6.6.1, with our DFT code for the band edges and the permittivity, and pydefect 0.10.1 for the correction", "known_error": "Seven anion vacancies' levels were 0.6 eV from measured ones on average; formation energies were 0.5 eV off for Schottky and Frenkel pairs, nearly all in halides, and a like calculation of neutral oxygen vacancies was 0.8 eV off."}, "notes": ["Charges from +2 to 0 were calculated, in a supercell of 64 atoms whose images lie 11.4 Å apart. There, at one mean-value k-point, away from Γ, VASP relaxed five defect structures with PBEsol, and then, with r²SCAN, the best at each charge that the defect held. A relaxation stops, often at its first step in the second functional, once it is predicted to gain under 4 meV more in the first or 8 meV in the second, and that gain is counted. One that runs out of steps may have up to 50 meV left. The size correction (after Kumagai and Oba) uses a static permittivity of 19 to 26 by axis."], "caution": "Some of these results are doubtful; see the notes after them.", "values": {"host_band_gap_eV": 1.43, "stable_charges": [2, 1, 0], "further_charges_may_be_stable": true, "transition_levels": [{"charges": "+2/+1", "above_valence_band_eV": 0.9, "below_conduction_band_eV": 0.53}, {"charges": "+1/0", "above_valence_band_eV": null, "below_conduction_band_eV": null}], "formation_energy_with_fermi_level_at_valence_band_top_eV": {"+2": -0.87, "+1": 0.03, "0": null}, "formation_energy_with_fermi_level_in_mid_gap_eV": 0.56, "growth_for_these_energies": {"favours_the_defect": "most", "chemical_potentials_from_elements_at_0_K_eV": {"O": -4.66}, "in_equilibrium_with": ["solid LaZn₃P₃ (structure by analogy)", "solid LaP from the Materials Project", "solid LaZn₁₃ from the Materials Project"]}, "opposite_growth": {"chemical_potentials_from_elements_at_0_K_eV": {"O": -3.81}, "in_equilibrium_with": ["elemental Zn", "solid LaPO₄ from the Materials Project"], "adds_to_formation_energy_eV": 0.85}, "unpaired_electrons": {"+2": 0, "+1": 1}, "capture_of_a_carrier": {"charge_before": 1, "captures": "hole", "zero_phonon_line_eV": 0.9, "relaxation_energy_eV": 0.49, "mean_phonon_energy_meV": 33, "huang_rhys_factor": 15.0, "classical_barrier_to_nonradiative_capture_eV": 0.08, "emission_peak_if_radiative_eV": 0.41, "emission_width_at_300_K_eV": 0.4}}, "structure": {"origin_choice": 2, "cell": {"a": 4.028, "c": 8.94}, "sites": [["La", "2c", 0.25, 0.25, 0.3608], ["Zn", "2a", 0.75, 0.25, 0], ["P", "2c", 0.25, 0.25, 0.8388], ["O", "2b", 0.75, 0.25, 0.5]], "relaxed_in": "r²SCAN", "starting_structure": "a calculated one from the Materials Project"}, "ground_state": {"method": "r²SCAN", "program": "our DFT code", "energy_above_hull_meV_per_atom": 0, "magnetic_order": "none"}, "notes_on_the_results": {"notes": ["Aligned by the mean electrostatic potential, HSE06's valence-band top lies 0.29 eV below r²SCAN's, and its conduction-band bottom 0.22 eV above r²SCAN's, whose gap is 0.93 eV with the supercell's settings. Unless it is said below, a deep level stays put while those edges move, so its depth changes by that edge's shift.", "The level (+1/0) isn't given: a further electron may well be held like the one before it, but this method can't show how deeply. It isn't known whether the defect can turn negative.", "At a charge of +2, its 4 nearest La (at first 2.37 Å away) move about 0.25 Å outwards, and its 4 nearest O (at first 2.85 Å away) move about 0.15 Å inwards. At a charge of +1, with one unpaired electron and 83% of the atoms' spin on four La, its 4 nearest La (at first 2.37 Å away) move about 0.1 Å outwards, and its 4 nearest O (at first 2.85 Å away) move about 0.1 Å inwards.", "At a charge of +1 the defect can capture a hole from the valence-band top, which frees 0.90 eV. The atoms then move, by 2.9 amu^½ Å in mass-weighted distance, and give 0.49 eV to phonons, so the emission peaks at 0.41 eV. Of that relaxation, 0.15 eV is the correction for the cell's size, mostly for the ions' polarisation beyond it. The motion and its forces are only those within the cell. By the forces that set off that motion, the phonons' mean energy is 33 meV, and so the Huang–Rhys factor is 15. That makes the band 0.30 eV wide at half its height in the cold, and 0.40 eV at 300 K. The two states' parabolas cross 0.08 eV up, which is the classical barrier to capture without light. Any error in HSE06's gap passes into these energies. Stiff modes rule the phonons' mean energy, so the Huang–Rhys factor is a lower bound. In our tests in GaN, this method's emission peaks were 0.15 to 0.9 eV too low.", "Much of the conduction-band bottom lies on La, whose 4f levels r²SCAN misplaces, so the defect's levels are less sure than usual.", "These numbers aren't settled, and are only for information. With the Fermi level at the valence-band top, the formation energy came out at 1.46 eV or less at a charge of 0. A bound isn't a run's energy, but that of the next charge with a weakly bound carrier added.", "O₂ is taken as no richer than at 1000 K and 1 bar, and all else is at 0 K. With the Fermi level less than 0.43 eV above the valence-band top its energy is below zero, so it would form until it had pushed the Fermi level back.", "The remaining notes are on the crystal's structure and ground state.", "At its size, the gap in r²SCAN is typically 20 to 40% too narrow, by our tests, and can be under half the real one."]}, "run_times": {"this_property": ["Our DFT code, r²SCAN single point (8 atoms, 64 k-points): 7 s on 4 vCPUs (AMD EPYC).", "Our DFT code, HSE06 single point with band energies (8 atoms, 147 k-points, bands at 2 k-points): 52 s on 16 vCPUs (AMD EPYC).", "Our DFT code, r²SCAN single point with band energies (8 atoms, 128 k-points, bands at 4 k-points): 7 s on 4 vCPUs (AMD EPYC).", "Our DFT code, r²SCAN DFPT Γ-point phonons, permittivity and Born charges with their ground state (8 atoms, 144 k-points, 486-point k-mesh for the density and further k-points of its own for the field's response): 33 s on 16 vCPUs (AMD EPYC).", "pydefect, finite-size charge corrections, 7 runs: 2 s each on 4 vCPUs (AMD EPYC), summing to 14 s.", "Its runs, timed or not, include those on the perfect crystal, and any on an element, but not those behind its hull of competing phases."]}}